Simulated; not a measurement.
{"formula": "Ca6Ni5O15", "space_group": "P2_1", "property": "lattice thermal conductivity", "of": {"temperature_K": 300}, "method": {"name": "the phonons' Boltzmann equation with three-phonon, four-phonon and isotope scattering but none by spins, and wave-like tunnelling between branches, on forces from r²SCAN+U", "program": "The DFT code, phono3py 4.13 and FourPhonon 1.3, with our own scripts for the force constants", "known_error": "In our test of r²SCAN near 300 K on 44 crystals that are bonded in three dimensions, it lay typically 13% above single crystals' measured values and 50% above polycrystals', and one in ten was off by a factor of 2. None of those was a metal or a magnet, or held hydrogen."}, "notes": ["Those differ slightly, which adds to the error of any difference between the runs, and can by itself fail a check.", "The crystal is taken as perfectly ordered, and any mixing of its elements on one kind of site, as in a solid solution, would usually lower the conductivity, and greatly if their masses differ widely.", "The conductivity is a mean over directions, for the perfect lattice as it is at 0 K, whether or not that survives to this temperature.", "The force constants were fitted to the forces in 138 randomly displaced supercells, with Born charges found by perturbation theory with PBEsol+U, on the crystal as relaxed in that, with a U of 6.2 eV on Ni.", "The forces are those of the antiferromagnetic state that was calculated, at 0 K. Heat that the spins carry is left out, and so is their scattering of phonons. That scattering would lower the lattice's part, above all where the spins are disordered. In our test at 300 K, MnF₂, MnO and MnTe, and NiO and Fe₂O₃ with a U, came out at 0.7 to 1.4 times their measured conductivities, but Cr₂O₃ at 3.4 times.", "The strongest bonds set the cubic forces' share, which says little of a loosely held atom.", "The carriers' medians are weighted by the heat that each mode carries, and that of the free path needn't be the product of the other two. These medians follow whichever modes still carry the heat, so more scattering can raise them.", "The carriers' speed along a direction is only its part that way, and the figures that name no direction are of the mean.", "Branches are counted from the lowest at each wavevector.", "The phonons' mesh has 75 wavevectors, and a listed mode's share of the heat is that of all its equivalent wavevectors together. The modes nearest Γ also stand for the longer waves that the mesh misses, so their shares, and those of the lowest frequencies, depend on the mesh.", "Tunnelling between branches is in the conductivity, and is left out of the shares of the heat and of the medians.", "The grains' walls are taken to scatter every phonon. The values by axis within one grain have the bulk crystal's tunnelling.", "An element's sites are numbered in the order in which the structure lists them.", "The heat capacity and the diffusivity too are the vibrations' alone.", "Wavevectors q are in the reciprocal axes of the conventional cell.", "The remaining notes are on the crystal's structure and ground state.", "In our tests on oxides, the gap in r²SCAN with a U missed measured ones by 0.5 eV on average, and was about as often too wide as too narrow.", "r²SCAN+U can choose the wrong magnetic order, or give one to a crystal that really has none.", "With a U, an order of the d orbitals can distort a crystal far more than it really does."], "caution": "The crystal's structure or ground state is in some doubt; see the notes after the results.", "structure": {"cell": {"a": 6.655, "b": 9.138, "c": 9.783, "beta": 95.17}, "sites": [["Ca", "2a", 0.001, 0, 0.2449], ["Ca", "2a", 0.1857, 0.3003, 0.099], ["Ca", "2a", 0.1928, 0.8047, 0.5918], ["Ca", "2a", 0.3554, 0.969, 0.9243], ["Ca", "2a", 0.3571, 0.475, 0.4283], ["Ca", "2a", 0.4953, 0.3386, 0.7556], ["Ni", "2a", 0.0004, 0.6485, 0.2513], ["Ni", "2a", 0.1976, 0.6427, 0.0511], ["Ni", "2a", 0.2028, 0.1513, 0.5512], ["Ni", "2a", 0.3989, 0.1534, 0.3499], ["Ni", "2a", 0.4034, 0.6446, 0.8533], ["O", "2a", 0.0738, 0.6216, 0.4395], ["O", "2a", 0.0766, 0.1215, 0.9356], ["O", "2a", 0.1517, 0.249, 0.3805], ["O", "2a", 0.1531, 0.7393, 0.8777], ["O", "2a", 0.1581, 0.2952, 0.679], ["O", "2a", 0.1644, 0.7903, 0.18], ["O", "2a", 0.2101, 0.5282, 0.2076], ["O", "2a", 0.2167, 0.0318, 0.7055], ["O", "2a", 0.2606, 0.4771, 0.9466], ["O", "2a", 0.2785, 0.9949, 0.4393], ["O", "2a", 0.3405, 0.0615, 0.1566], ["O", "2a", 0.3402, 0.5704, 0.6726], ["O", "2a", 0.4676, 0.7027, 0.0377], ["O", "2a", 0.473, 0.2139, 0.55], ["O", "2a", 0.4928, 0.3166, 0.2603]], "relaxed_in": "r²SCAN+U (U = 2.4 eV on Ni)", "starting_structure": "a guess, made by putting other elements into another crystal's structure, and relaxing or resizing it with learned potentials"}, "values": {"conductivity_W_per_m_K": 3.4, "conductivity_by_axis_W_per_m_K": {"a": 3.7, "b": 2.6, "c": 4.2}, "principal_conductivities_W_per_m_K": [2.4, 2.6, 5.2], "isotopically_pure_conductivity_W_per_m_K": 3.4, "conductivity_in_100_nm_grains_W_per_m_K": 2.8, "conductivity_by_axis_within_one_100_nm_grain_W_per_m_K": {"a": 3.0, "b": 2.0, "c": 3.6}, "frequency_below_which_heat_is_carried_in_100_nm_grains_cm-1": {"50%": 68, "90%": 176}, "percent_of_heat_by_the_lowest_three_branches_in_100_nm_grains": 60, "lattice_thermal_diffusivity_mm2_per_s": 1.2, "isochoric_heat_capacity_MJ_per_m3_K": 2.79, "heat_carriers": {"median_free_path_nm": 20, "median_speed_km_per_s": 3.4, "median_lifetime_ps": 5.7, "percent_of_heat_capacity_that_carries_half_the_heat": 0.6}, "heat_carriers_along_the_best_direction": {"median_speed_km_per_s": 3.2, "median_lifetime_ps": 3.8, "percent_of_heat_capacity_that_carries_half_the_heat": 0.71}, "heat_carriers_along_the_worst_direction": {"median_speed_km_per_s": 2.3, "median_lifetime_ps": 6.8, "percent_of_heat_capacity_that_carries_half_the_heat": 0.24}, "frequency_below_which_heat_is_carried_cm-1": {"50%": 61, "90%": 156}, "percent_of_heat_by_frequency_cm-1": {"0 to 50": 35, "50 to 75": 26, "75 to 100": 20, "100 to 125": 5, "125 to 150": 3, "150 to 175": 3, "175 to 200": 2, "200 to 225": 1, "225 to 250": 1, "over 250": 5}, "percent_of_heat_by_branch": {"1": 22, "2": 31, "3": 14, "4": 3, "5": 7, "6": 3, "7 to 156": 20}, "modes_that_carry_the_most_heat": [{"branch": 2, "at": "q = (1/5, 1/5, 0)", "equivalent_wavevectors": 4, "frequency_cm-1": 49, "speed_km_per_s": 4.3, "lifetime_ps": 13, "percent_of_heat": 5.5}, {"branch": 2, "at": "q = (1/5, 0, 0)", "equivalent_wavevectors": 2, "frequency_cm-1": 43, "speed_km_per_s": 4.3, "lifetime_ps": 20, "percent_of_heat": 5.1}, {"branch": 3, "at": "q = (0, 1/5, 0)", "equivalent_wavevectors": 2, "frequency_cm-1": 48, "speed_km_per_s": 6.1, "lifetime_ps": 15, "percent_of_heat": 4.7}, {"branch": 2, "at": "q = (0, 1/5, 0)", "equivalent_wavevectors": 2, "frequency_cm-1": 27, "speed_km_per_s": 3.6, "lifetime_ps": 31, "percent_of_heat": 3.5}, {"branch": 2, "at": "q = (0, 1/5, 1/3)", "equivalent_wavevectors": 4, "frequency_cm-1": 56, "speed_km_per_s": 3.7, "lifetime_ps": 9.2, "percent_of_heat": 3.3}, {"branch": 1, "at": "q = (1/5, 1/5, 0)", "equivalent_wavevectors": 4, "frequency_cm-1": 43, "speed_km_per_s": 3.3, "lifetime_ps": 13, "percent_of_heat": 3.1}, {"branch": 2, "at": "q = (0, 0, 1/3)", "equivalent_wavevectors": 2, "frequency_cm-1": 46, "speed_km_per_s": 3.7, "lifetime_ps": 13, "percent_of_heat": 3.1}, {"branch": 5, "at": "q = (0, 1/5, 1/3)", "equivalent_wavevectors": 4, "frequency_cm-1": 85, "speed_km_per_s": 5.0, "lifetime_ps": 4.4, "percent_of_heat": 2.8}], "heat_capacity_weighted_anharmonic_linewidth_percent_of_frequency": 2.3, "cubic_forces_at_classical_thermal_displacements_percent_of_harmonic": 15, "four_phonon_percent_of_heat_carrying_phonons_scattering": 7, "tunnelling_percent_of_conductivity": 23}, "ground_state": {"method": "r²SCAN+U", "program": "dft", "energy_above_hull_meV_per_atom": 30, "magnetic_order": "antiferromagnetic", "kind_of_order_is_decided_in_this_method": false}, "notes_on_the_results": {"notes": ["The direction of the lowest principal value lies 37° from the normal to b and c.", "The conductivity would be 7% higher without four-phonon scattering, and unchanged in the relaxation-time approximation.", "Our own correction for the longest sound waves, which phono3py's mesh samples poorly, gives 15% of the conductivity.", "Tunnelling isn't calculated again for the mean values without four-phonon scattering, with one isotope of each element and in grains, but is held at 0.77 W/(m K).", "By the fitted force constants, the lowest optical mode at Γ is 55 cm⁻¹, with 51% of its kinetic energy on O and 45% on Ni (11% on Ni1); and the lowest mode of the waves that double the cell, at q = (0, 1/2, 0), is 47 cm⁻¹, with 47% of its kinetic energy on Ni (11% on Ni1) and 44% on O.", "A separate calculation of its harmonic spectrum, by frozen waves, found no imaginary mode at its own wavevectors.", "The remaining notes are on the crystal's structure and ground state.", "The crystal's relaxation began in space group R32 with 26 atoms in the primitive cell, and didn't keep that symmetry.", "Against the structure on which the magnetic orders were first compared, the lowest one's relaxation shifts atoms by up to 0.12 Å."]}, "run_times": {"this_property": ["Drawing of randomly displaced supercells: 18 s on 4 vCPUs (AMD EPYC).", "r²SCAN+U single point, 142 runs (spin-polarised): from 86 s (156 atoms, 4 k-points) to 21 min (260 atoms, 6 k-points) on 16 vCPUs, summing to 12 h.", "r²SCAN+U single point, 2 runs (260 atoms, 9 k-points, spin-polarised): 9.4 min each on 32 vCPUs (AMD EPYC).", "r²SCAN+U single point (208 atoms, 4 k-points, spin-polarised): 1.7 h on 16 vCPUs (Intel Xeon).", "r²SCAN+U single point, with its SCF unconverged, 2 runs (260 atoms, 4 k-points, spin-polarised): 68 min to 2.3 h each on 32 vCPUs (AMD EPYC).", "r²SCAN+U single point, out of memory (260 atoms, 4 k-points, spin-polarised): 31 s on 32 vCPUs (AMD EPYC).", "PBEsol+U single point, 3 runs (52 atoms, spin-polarised): from 35 s (16 k-points) to 2.1 min (64 k-points) on 16 vCPUs (AMD EPYC), summing to 3.4 min.", "PBEsol+U search for the lowest filling of the orbitals (52 atoms, 6 k-points, spin-polarised, light settings): 3.8 min on 4 vCPUs (AMD EPYC).", "PBEsol+U relaxation, 2 runs (52 atoms, spin-polarised): 2.6 min (72 k-points, 2 steps) and 4.5 min (36 k-points, 9 steps) on 16 vCPUs (AMD EPYC).", "PBEsol+U single point with band energies, 3 runs (52 atoms, 72 k-points, spin-polarised): from 3.5 min (bands at 34 k-points) to 9.4 min (bands at 155 k-points) on 16 vCPUs (AMD EPYC), summing to 17 min.", "PBEsol+U DFPT permittivity and Born charges with their ground state (52 atoms, 40 k-points, 48-point k-mesh for the field's response in a reduced basis, spin-polarised): 21 min on 32 vCPUs (AMD EPYC).", "phono3py and FourPhonon, phonon Boltzmann transport with three-phonon scattering and randomly sampled four-phonon processes, after a fit of force constants to given forces (52 atoms, 75 three-phonon q-points): 2.6 h on 16 vCPUs (Intel Xeon).", "Together these used 404 vCPU-hours."]}}